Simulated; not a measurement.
{"formula": "Al", "space_group": "Fm-3m", "property": "a first look at the mean thermal expansion and, from orthorhombic up, each axis's", "method": {"name": "quasi-harmonic phonons in a learned potential, starting from the crystal as relaxed in r²SCAN", "program": "the learned potential PET-MAD", "settings": {"potential": "PET-MAD"}, "run_in": "PET-MAD", "by_quantity": ["bulk modulus: PET-MAD, Reuss's bound at 300 K, on a structure that the potential relaxed and DFT didn't", "Grüneisen parameter, linear thermal expansion: PET-MAD, quasi-harmonic to first order, on a structure that the potential relaxed and DFT didn't, at 300 K", "heat capacity: PET-MAD, quasi-harmonic to first order, at constant pressure, on a structure that the potential relaxed and DFT didn't, at 300 K", "mean linear thermal expansion: PET-MAD, quasi-harmonic to first order, on a structure that the potential relaxed and DFT didn't"], "in_general": "The potential, not DFT, relaxes the crystal, whose phonons are calculated with it pulled and pushed. Grüneisen's relation gives the expansion, at the volume of 0 K. A potential's phonons can change erratically with strain. Which axis expands most is often wrong. The potential gives the forces and stresses. Our own scripts relax the crystal and take its compliance and force constants by finite differences, phonopy interpolates those, and the scripts sum over the modes.", "caveats": ["This first-order formula was chosen here over the full quasi-harmonic one because it matched measured expansions better, and this crystal may have been among those compared."]}, "structure": {"cell": {"a": 3.993}, "sites": [["Al", "4a", 0, 0, 0]], "relaxed_in": "r²SCAN", "starting_structure": "a measured one from the Crystallography Open Database"}, "values": {"mean_linear_thermal_expansion_at_300_K_by_a_learned_potential_in_10⁻⁶/K": 16.6, "mean_linear_thermal_expansion_from_300_to_1000_K_by_a_learned_potential_in_10⁻⁶/K": 17.7, "mean_Grüneisen_parameter_at_300_K_by_a_learned_potential": 1.71, "thermal_pressure_coefficient_at_300_K_by_a_learned_potential_in_MPa/K": 4.03, "Reuss_bulk_modulus_at_300_K_by_a_learned_potential_in_GPa": "77.8 (and 84.1 at 0 K without vibrations)", "heat_capacity_at_constant_pressure_at_300_K_by_a_learned_potential_in_J/(K·mol_of_atoms)": 23.3, "thermal_expansion_along_a_at_300_K_by_a_learned_potential_in_10⁻⁶/K": 16.6, "thermal_expansion_along_b_at_300_K_by_a_learned_potential_in_10⁻⁶/K": 16.6, "thermal_expansion_along_c_at_300_K_by_a_learned_potential_in_10⁻⁶/K": 16.6}, "notes_on_the_results": {"notes": ["Thermal expansion, quasi-harmonic to first order, in the learned potential PET-MAD, which learned r²SCAN. The potential itself relaxed the crystal, to 15.91 Å³ per atom, and every value here is for that structure, which DFT didn't relax. The phonons are on a dense mesh, with the crystal pulled and pushed a little. It leaves out electrons, spins, defects, melting and other changes of phase, and any anharmonicity beyond the modes' shift with strain.", "At 300 K the mean linear coefficient is 16.6 × 10⁻⁶/K. The mean coefficient is 8.7 at 100 K, 14.7 at 200 K, 17.3 at 400 K, 17.6 at 500 K, 17.9 at 700 K and 18.1 at 1000 K, and averages 17.7 from 300 to 1000 K. The modes and the stiffness are kept as at 0 K, so a real crystal's coefficient usually rises further when hot.", "At 300 K the coefficient is the mean Grüneisen parameter, 1.71, times the heat capacity, 2.35 J/(K cm³), over three times the bulk modulus, 81.1 GPa by Reuss's bound, all at the volume that zero-point motion gives at 0 K. The first two multiply to the thermal pressure coefficient, by which the pressure rises at fixed volume: 4.03 MPa/K.", "The lowest third of the modes, at 140 cm⁻¹ on average, have a Grüneisen parameter of 1.44, and add 4.9 × 10⁻⁶/K to the mean coefficient. For the middle third (206 cm⁻¹) those are 1.80 and 5.8, and for the highest (291 cm⁻¹) 1.93 and 5.8.", "Zero-point motion changes the static crystal's volume by +0.86%, and warming to 300 K by a further +0.94%. That takes the bulk modulus from the static crystal's 84.1 GPa to 77.8. The heat capacity at 300 K is 22.7 J/(K·mol of atoms) at constant volume, and 23.3 at constant pressure."]}, "run_times": {"this_calculation": ["The learned potential PET-MAD, relaxation (1 atom): 13 s on 4 vCPUs (AMD EPYC).", "The learned potential PET-MAD, relaxation, and quasi-harmonic phonons in supercells (1-atom unit cell): 34 s on 4 vCPUs (AMD EPYC).", "Together these used 3.1 vCPU-minutes."]}}